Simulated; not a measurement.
{"formula": "FeO", "space_group": "C2/m", "property": "electric field gradients and quadrupole couplings", "method": {"name": "r²SCAN+U (U = 2.5 eV on Fe)", "program": "dft", "known_error": "In our tests on 74 crystals, none a known magnet or with a U, 83 quadrupole couplings lay typically 10% from the measured ones, but small ones can be far off, and in four salts with nearly degenerate d orbitals Fe's Mössbauer splittings were mostly 1.6 to 3 times too large."}, "notes": ["The gradients are for atoms at rest. Vzz is the tensor's principal value of largest size. A coupling is the size of eQVzz/h, for the isotope's tabulated quadrupole moment Q (Stone, IAEA, INDC(NDS)-0833, 2021).", "The gradients are those of the magnetic state, whose order, uneven filling of the orbitals or slight distortion can give a site a gradient or an asymmetry that the structure's symmetry forbids. Where it makes a site's atoms differ, the largest is given. An NQR line leaves out the hyperfine field of that order, which would split it.", "The remaining notes are on the crystal's structure and ground state.", "A real form can lie above another if it is made at high pressure or temperature. DFT can also misrank two forms, as r²SCAN puts rutile above anatase, and hcp Co above bcc.", "In our tests on oxides, the gap in r²SCAN with a U missed measured ones by 0.5 eV on average, and was about as often too wide as too narrow.", "r²SCAN+U can choose the wrong magnetic order, or give one to a crystal that really has none.", "With a U, an order of the d orbitals can distort a crystal far more than it really does."], "caution": "The crystal's structure or ground state is in some doubt; see the notes after the results.", "structure": {"cell": {"a": 5.113, "b": 3.202, "c": 3.185, "beta": 127.23}, "sites": [["Fe", "2a", 0, 0, 0], ["O", "2d", 0, 0.5, 0.5]], "relaxed_in": "r²SCAN+U (U = 2.5 eV on Fe)", "starting_structure": "a measured one from the Crystallography Open Database"}, "values": {"sites": {"Fe": {"Vzz_1e21_V_per_m2": 13.7, "asymmetry": 0.1}, "O": {"Vzz_1e21_V_per_m2": 1.49, "asymmetry": 0.18, "Vzz_axis": "towards a neighbouring Fe", "isotope": "17O", "quadrupole_coupling_size_MHz": 0.924, "highest_NQR_line_MHz": 0.275}}}, "ground_state": {"method": "r²SCAN+U", "program": "dft", "energy_above_hull_meV_per_atom": 28, "magnetic_order": "antiferromagnetic"}, "notes_on_the_results": {"notes": ["By Löwdin's projections, O's p orbital along the axis of Vzz holds 1.74 electrons, and the two across it 1.77 each on average. These counts move charge from anions to cations, so they compare only between sites with like neighbours, and to about 0.03 electron. So small an imbalance says little about the gradient.", "The remaining notes are on the crystal's structure and ground state.", "The crystal's structure is within 0.1 Å of space group I4/mmm.", "The crystal's relaxation began in space group R-3m with 2 atoms in the primitive cell, and didn't keep that symmetry.", "Another structure of this formula, one from the Materials Project in space group C2/c, lies 10 meV per atom below the crystal.", "The lowest calculated mixture of competing phases rests on the fitted energy of Fe, with which that metal's compounds are usually off by 0.1 eV for each of its atoms, and seldom by over 0.3. Alloys and other metal-rich compounds of Fe are left out in r²SCAN+U, and one of them might lower the mixture.", "The electrons with a U may settle in several states, and this is the lowest that a search found in this cell."]}, "run_times": {"this_property": ["r²SCAN+U single point with electric field gradients (4 atoms, 864 k-points, spin-polarised): 9 s on 4 vCPUs (AMD EPYC).", "r²SCAN+U single point (4 atoms, 864 k-points, spin-polarised): 9 s on 4 vCPUs (AMD EPYC).", "Together these used 72 vCPU-seconds."]}}